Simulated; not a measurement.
{"formula": "TiAu4In", "space_group": "Pmmm", "property": "plasma frequency and Fermi velocity", "method": {"name": "r²SCAN", "program": "The DFT code and BoltzTraP2 26.3.1", "known_error": "In our tests on 28 metals, its plasma frequencies missed the measured ones by 13% in the median and were mostly too high, most of all in the magnets Fe and FeSn, at 1.7 and 2.6 times the measured."}, "notes": ["BoltzTraP2 interpolated the bands from 330 irreducible k-points. The sums over the Fermi surface are at 300 K, without spin–orbit coupling. The plasma frequency is Drude's, unscreened. All electrons are taken to have one mean free path λ, which isn't calculated. Correlations that make electrons heavier are left out.", "These are the figures of the magnetic order that is given, and can change much with that order.", "The remaining notes are on the crystal's structure and ground state.", "r²SCAN can give a metal moments that are too large, or that the real one lacks, and can choose the wrong order."], "caution": "The crystal's structure or ground state is in some doubt; see the notes after the results.", "values": {"plasma_frequency_eV": 4.27, "rms_fermi_velocity_1e5_m_per_s": 5.3, "resistivity_times_mean_free_path_1e-16_ohm_m2": 16.4, "lowest_plasma_frequency_eV": 2.76, "highest_plasma_frequency_eV": 4.9, "resistivity_times_mean_free_path_along_best_axis_1e-16_ohm_m2": 12.6, "resistivity_times_mean_free_path_along_worst_axis_1e-16_ohm_m2": 31.9, "spin_polarisation_of_current_percent": -32}, "structure": {"cell": {"a": 3.312, "b": 3.677, "c": 8.824}, "sites": [["Ti", "1a", 0, 0, 0], ["Au", "2q", 0, 0, 0.3262], ["Au", "2t", 0.5, 0.5, 0.1566], ["In", "1h", 0.5, 0.5, 0.5]], "relaxed_in": "r²SCAN", "starting_structure": "a calculated one from the Alexandria database"}, "ground_state": {"method": "r²SCAN", "program": "dft", "energy_above_hull_meV_per_atom": 60, "magnetic_order": "ferromagnetic", "kind_of_order_is_decided_in_this_method": false}, "notes_on_the_results": {"notes": ["The plasma frequency is 4.90 eV along b, 4.80 along a and 2.76 along c, with a root mean square of 4.27.", "The resistivity times λ is 12.6 × 10⁻¹⁶ Ω m² along a, 13.9 along b and 31.9 along c, with a harmonic mean of 16.4.", "The mean plasma frequency is 2.49 eV for the majority spin and 3.47 eV for the minority spin, which add in squares. In these sums the two spins have 0.29 and 0.16 states per eV and atom, with root-mean-square velocities of 3.85 and 7.21 × 10⁵ m/s. With one relaxation time, the current's spin polarisation is 32%, in favour of the minority spin.", "The remaining notes are on the crystal's structure and ground state.", "The magnetic order is undecided, since the lowest states are too close to rank with confidence."]}, "run_times": {"this_property": ["r²SCAN single point with band energies, 3 runs (6 atoms, 864 k-points, spin-polarised): from 19 s (bands at 320 k-points) to 34 s (bands at 330 k-points) on 16 vCPUs, summing to 75 s.", "BoltzTraP2, band interpolation and Boltzmann transport, 2 runs (6 atoms, 9 bands): 11 s (132 irreducible k-points) and 13 s (330 irreducible k-points) on 4 vCPUs (AMD EPYC).", "Together these used 22 vCPU-minutes."]}}